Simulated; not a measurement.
{"formula": "Ba3Al3As5", "space_group": "R-3c", "property": "Bader charges", "method": {"name": "r²SCAN+rVV10, with Bader's analysis of the density", "program": "our DFT code", "known_error": "In our tests on over 100 crystals, our DFT code's and VASP's mean charges of an element differed by 0.01 e in the median, and by about 0.3 e at most, in perchlorates, where our DFT code's match a calculation with all the electrons."}, "notes": ["Sites are numbered by element in the order of the structure's list, and are given only where an element's atoms differ by 0.05 e or more.", "A Bader charge is not an oxidation state: in a salt it's usually smaller, and in an alloy it also counts how the atoms share the space.", "Our own script averages the atoms' charges, and gives any maximum of the density on a bond between two like atoms of a non-metal or metalloid to those atoms.", "The remaining notes are on the crystal's structure and ground state.", "The gap in r²SCAN+rVV10 is typically 20 to 30% too narrow, by our tests."], "values": {"mean_charges_e": {"Ba": 1.39, "Al": 2.0, "As": -2.03}, "charges_of_unlike_sites_e": {"Ba1": 1.36, "Ba2": 1.42, "Ba3": 1.39, "As1": -2.0, "As2": -2.01, "As3": -2.07}, "mean_basin_volumes_Å3": {"Ba": 29.2, "Al": 7.6, "As": 41.5}}, "structure": {"cell": {"a": 14.969, "c": 29.713}, "sites": [["Ba", "6a", 0, 0, 0.25], ["Ba", "12c", 0, 0, 0.1017], ["Ba", "36f", 0.0243, 0.472, 0.3272], ["Al", "18e", 0.271, 0, 0.25], ["Al", "36f", 0.0315, 0.4767, 0.0489], ["As", "18e", 0.6306, 0, 0.25], ["As", "36f", 0.0393, 0.2237, 0.9313], ["As", "36f", 0.0633, 0.1988, 0.3117]], "relaxed_in": "r²SCAN+rVV10", "starting_structure": "a measured one from the Crystallography Open Database"}, "ground_state": {"method": "r²SCAN+rVV10", "program": "our DFT code", "energy_above_hull_meV_per_atom": 0, "magnetic_order": "none"}, "run_times": {"this_property": ["Our DFT code, r²SCAN+rVV10 single point with Bader charges (66 atoms, 3×3×3 k-mesh): 82 s on 16 vCPUs (AMD EPYC)."]}}